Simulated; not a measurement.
{"formula": "Rb3CuMg2Br9", "space_group": "C2/m", "property": "effective masses", "method": {"name": "r²SCAN+rVV10 without spin–orbit coupling or phonons, as the bare bands' conductivity masses, averaged over each edge's carriers at 300 K", "program": "The DFT code and BoltzTraP2 26.3.1", "known_error": "We have no test on magnets, whose masses depend strongly on the functional."}, "notes": ["A carrier's mass is the harmonic mean over directions.", "The distance to the next band is the least at one k-point, among the states within 0.1 eV of the edge.", "The moments are held in their order, which a real crystal may have lost at 300 K. Another order, even of nearly the same energy, can halve or double a heavy mass.", "Values are capped at 50 mₑ. A heavier mass is only rough, and the interpolation's noise can make it far too light.", "The magnetic cell is 4 times as large as the crystal's primitive cell. That folds the bands, so the next band can be the same one, brought from another wavevector.", "The remaining notes are on the crystal's structure and ground state.", "Without a U, the gap in r²SCAN+rVV10 of a compound with moments on an open d shell can be several times too narrow.", "r²SCAN+rVV10 can choose the wrong magnetic order, or give one to a crystal that really has none."], "caution": "Some of these results are doubtful; see the notes after them.", "structure": {"cell": {"a": 12.857, "b": 7.449, "c": 9.092, "beta": 92.1}, "sites": [["Rb", "2a", 0, 0, 0], ["Rb", "4i", 0.3434, 0, 0.3267], ["Cu", "2c", 0, 0, 0.5], ["Mg", "4i", 0.3318, 0, 0.8275], ["Br", "2b", 0, 0.5, 0], ["Br", "4e", 0.25, 0.25, 0], ["Br", "4i", 0.1376, 0, 0.6854], ["Br", "8j", 0.1025, 0.2506, 0.3477]], "relaxed_in": "r²SCAN+rVV10", "starting_structure": "a calculated one from the Alexandria database"}, "values": {"electron_mass_mₑ": 1.7, "electron_masses_by_direction_mₑ": {"along b": 0.92, "along c": 1.7, "along a": 22}, "electron_density_of_states_mass_mₑ": 1.3, "effective_density_of_conduction_states_at_300_K_per_cm3": 3.8e+19, "distance_to_the_next_conduction_band_of_its_spin_eV": 0.16, "hole_mass_mₑ": 1.7, "hole_masses_by_direction_mₑ": {"along b": 0.58, "at 4° from c": "over 50", "at 4° from the normal to the bc plane": "over 50"}, "hole_density_of_states_mass_mₑ": 3.5, "effective_density_of_valence_states_at_300_K_per_cm3": 1.7e+20, "distance_to_the_next_valence_band_of_its_spin_eV": 0.0}, "ground_state": {"method": "r²SCAN+rVV10", "program": "dft", "energy_above_hull_meV_per_atom": 47, "magnetic_order": "antiferromagnetic"}, "notes_on_the_results": {"notes": ["Holes: 0.58 mₑ along b, 230 at 4° from c and 950 at 4° from the normal to the bc plane, with a harmonic mean of 1.74. Their density-of-states mass, with all bands and valleys, is 3.54 mₑ. At the edge's own wavevector, the next band of its spin lies 0.03 eV lower. Among the states within 0.1 eV of the edge, that vertical distance falls to zero.", "The gap of these bands, 0.17 eV, is well under HSE06's, 1.24, but HSE06 can overstate the gaps of such compounds, so either may be the nearer.", "The remaining notes are on the crystal's structure and ground state.", "The crystal's relaxation began in space group P-3m1 with 15 atoms in the primitive cell, and didn't keep that symmetry.", "Against the structure on which the magnetic orders were first compared, the lowest one's relaxation strains the crystal by up to 1.9% and shifts atoms by up to 0.41 Å."]}, "run_times": {"this_property": ["r²SCAN+rVV10 single point with band energies, 8 runs (60 atoms, 72 k-points, spin-polarised): from 3.1 min (bands at 15 k-points) to 22 min (bands at 160 k-points) on 16 vCPUs, summing to 87 min.", "BoltzTraP2, band interpolation and Boltzmann transport (60 atoms, 32 bands, 284 irreducible k-points): 3 s on 4 vCPUs (AMD EPYC).", "Together these used 23 vCPU-hours."]}}